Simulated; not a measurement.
{"stack_from_the_bottom_up": "Rh(111) | 7 atomic planes of Mo(110) | Rh(111)", "subject": "The electrical resistance and the adhesion of a thin crystalline layer between two conductors, as at the floor of a via in a chip's wiring.", "series": ["Conductors on both sides of 7 atomic planes of Mo(110) (what changes is the conductor, and with it the match of the lattices)", "Films of Mo(110) between two crystals of Rh(111) (what changes is the film's thickness)"], "method": {"structure": "Plane-wave PAW r²SCAN in our DFT code, at 0 K, with a smooth cutoff centred on 450 eV and no spin–orbit coupling. The slab has 95 atoms and 37 Å², with vacuum beyond it and a dipole correction. Its crystals share one plane lattice, at which each bulk was relaxed along the normal. Each lead's outer planes keep that bulk's spacing, and the upper ones move as one block. The rest was relaxed with 22 k-points in the plane and 0.2 eV of Gaussian smearing, without spin.", "search": "The learned potentials PET-MAD-XS and PET-MAD proposed forms, in 360 relaxations and short anneals. Those varied each crystal's translation and twin, and the number of each lead's atoms at its face (by whole formula units), which come from or go to its bulk. 2 of 2 independent searches ended within 0.01 J/m² of PET-MAD's lowest. r²SCAN relaxed 6 forms, and the lowest that kept both leads' crystals whole is given. The faces, their terminations and orientation, and the repeat were chosen, and not searched. The interfaces were kept sharp, so mixing and reaction weren't tried.", "resistance": "Landauer transmission at zero bias between two semi-infinite perfect crystals, from plane-wave PAW DFT in our DFT code, in r²SCAN, PBEsol and LAK (the meta-GGA of Lebeda, Aschebrock and Kümmel), all on one structure. The junction's potential comes from a slab of 155 atoms, with about 15 Å or more of each crystal, k-points that span 38 Å or more, a Gaussian smearing of 0.1 eV and no search for lower electronic states. Each crystal's potential comes from a bulk run of its own. The plane waves fade out smoothly around 450 eV in r²SCAN, 360 eV in PBEsol and 570 eV in LAK. The conductance per area, G, is averaged over the electrons' energies at 300 K, with the atoms at rest, and is summed over 128 inequivalent k-points in r²SCAN, on a fixed mesh of 18×14. With G₁ and G₂ the perfect crystals' ballistic conductances, the specific resistance is 1/G − (1/G₁ + 1/G₂)/2, a formula that takes the arriving electrons' directions to be randomised. 1 fΩ m² is 10⁻¹⁵ Ω m².", "adhesion": "The work of adhesion parts two materials. A bare lead is left with a perfect, pure face, for which any atoms come from or go to its bulk, and a film stays on its other side. The stack has the same layers from both ends, so only its upper side was parted. Each half keeps the stack's plane lattice, and was shaken and relaxed by r²SCAN, with no search for reconstructions. The energies are single points with 46 k-points and 0.15 eV of smearing, extrapolated to none, each with a search for lower electronic states, which tries other magnetic orders in r²SCAN only. PBEsol and RPBE use r²SCAN's structures, scaled evenly to their own mean volume of the two leads."}, "checks_and_errors": {"resistance": "This method missed its lab check. On sharp joins of 27 pairs of elemental metals, the main method differed from the resistances measured in cold, mostly sputtered multilayers by a factor of 1.8 on average, with 16 too high, and several off by over threefold. A magnet counted by a quarter of the sum of its two spins' resistances. Without the 4 pairs that mix most in those samples the mean factor was 1.6. Where two pairs' measurements differ by over 75%, it ordered them rightly 83% of the time. Through a layer of h-BN it was many orders of magnitude under the one measurement, whose transferred sheet may not have been in clean contact. We found no usable measurement for a conducting liner, a residue or a compound's join. As a second code, SIESTA with TBtrans repeated 88 of our smaller junctions in PBEsol, on the same structures and by the same formula. Of those, 53 had a liner or residue, and 81 were drawn at random. It gave no result on 2 more. It hadn't finished 2 more. Our DFT code's whole resistance differed from SIESTA's by a median 1.9%, and by at most 17%.", "adhesion": "Works of adhesion missed our lab check, on 12 similar pairs, nearly all with Cu. Clean cells at 0 K differed from the measurements, most of which were made hot, by 99% of their size on average (10 too high).", "our_tests_of_these_stacks": "In 12 stacks, longer leads with refined k-points moved the resistance by under 4%, but by 9% through graphene. In eight, denser k-points moved the work by under 1%. Relaxing 4 Å more of each lead moved the work by up to 3%, and the resistance by up to 4% in six joins and by 5, 9 and 21% through three crystalline films. In 11 such stacks drawn at random, a search of twice the effort from another seed found a form over 0.01 J/m² lower once, by 0.08 J/m². The match matters more: Mo(001) | TiN(001) | Mo(001) had about three times the resistance and twice the adhesion with Mo[100] along TiN[110], atom for atom, as with their cube axes aligned, at 8:9 cells.", "limits": "The film has no vacancies or grain boundaries, and its atoms are at rest, so it lacks a real film's own resistivity, and its resistance needn't rise with its thickness. A real liner is often amorphous, off its formula or oxidised. A small repeat has no widely spaced misfit dislocations, and fixes the crystals' orientation and strain."}, "layers_in_r²SCAN": {"lower Rh": {"crystal": "fcc", "surface_cells": 6, "principal_strains_in_the_plane_percent": [-0.8, -1.4], "strain_along_the_normal_percent": 0.6}, "Mo": {"crystal": "bcc", "surface_cells": 5, "principal_strains_in_the_plane_percent": [3.0, 1.6], "height_from_its_lowest_atom_to_its_highest_A": 13.09, "mean_and_largest_distance_of_an_atom_from_its_crystal's_site_A": [0.02, 0.09], "least_angle_between_its_closest_rows_and_those_of_the_crystal_below_deg": 19}, "upper Rh": {"crystal": "fcc", "surface_cells": 6, "principal_strains_in_the_plane_percent": [-0.8, -1.4], "strain_along_the_normal_percent": 0.6, "least_angle_between_its_closest_rows_and_those_of_the_crystal_below_deg": 19, "orientation": "the lower lead's, turned by 180° about the normal"}, "atoms_added_to_the_lower_and_the_upper_lead's_perfect_face": [0, 0]}, "resistance": {"by_method": {"r²SCAN": {"specific_resistance_fOhm_m2": 1.92, "conductance_per_fOhm_m2": 0.4231, "perfect_crystal's_ballistic_conductance_per_fOhm_m2": 2.24, "percent_of_channels_reflected": 81.1, "change_in_the_resistance_on_every_other_k_point_percent": -0.2}, "PBEsol": {"specific_resistance_fOhm_m2": 1.85, "conductance_per_fOhm_m2": 0.4358, "perfect_crystal's_ballistic_conductance_per_fOhm_m2": 2.22, "percent_of_channels_reflected": 80.4, "change_in_the_resistance_on_every_other_k_point_percent": -0.9}, "LAK": {"specific_resistance_fOhm_m2": 2.01, "conductance_per_fOhm_m2": 0.4085, "perfect_crystal's_ballistic_conductance_per_fOhm_m2": 2.26, "percent_of_channels_reflected": 81.9, "change_in_the_resistance_on_every_other_k_point_percent": 1.2}}, "range_across_methods_as_percent_of_their_mean": 8.4, "what_it_adds_to_a_via_of_10_by_10_nm_in_r²SCAN_ohm": 19.2}, "adhesion": {"Mo | upper Rh": {"work_of_adhesion_J_m2": {"r²SCAN": 4.88, "PBEsol": 5.14, "RPBE": 4.11}, "work_functions_of_the_parted_faces_in_r²SCAN_eV": {"lower half": 4.48, "upper half": 5.17}}}, "with_copper_for_comparison": {"Cu(111) | 7 atomic planes of Mo(110) | Cu(111)": {"specific_resistance_fOhm_m2": {"r²SCAN": 2.03, "PBEsol": 1.96, "LAK": 2.18}, "work_of_adhesion_J_m2": {"r²SCAN": 3.59, "PBEsol": 3.83, "RPBE": 2.84}}}, "bonds_and_charges_in_r²SCAN": {"lower Rh | Mo": {"spacing_of_the_two_first_layers_A": 2.24, "their_ranges_of_heights_A": [0.25, 0.02], "pairs_of_the_two_materials": {"Rh-Mo": {"shortest_A": 2.42, "within_3.44_A": {"per_nm2": 43.6, "mean_A": 2.8}}}, "atoms_at_the_interface": {"lower Rh": {"Rh": {"atoms": 6, "mean_bader_charge_e": -0.25, "mean_hirshfeld_moment_muB": -0.01}}, "Mo": {"Mo": {"atoms": 5, "mean_bader_charge_e": 0.29, "mean_hirshfeld_moment_muB": 0.01}}}}, "Mo | upper Rh": {"spacing_of_the_two_first_layers_A": 2.24, "their_ranges_of_heights_A": [0.02, 0.26], "pairs_of_the_two_materials": {"Mo-Rh": {"shortest_A": 2.42, "within_3.44_A": {"per_nm2": 43.6, "mean_A": 2.8}}}, "atoms_at_the_interface": {"Mo": {"Mo": {"atoms": 5, "mean_bader_charge_e": 0.29, "mean_hirshfeld_moment_muB": 0.01}}, "upper Rh": {"Rh": {"atoms": 6, "mean_bader_charge_e": -0.25, "mean_hirshfeld_moment_muB": -0.01}}}}, "the leads' deeper relaxed planes": {"lower Rh": {"Rh": {"atoms": 12, "mean_bader_charge_e": 0.0, "mean_hirshfeld_moment_muB": -0.06}}, "upper Rh": {"Rh": {"atoms": 12, "mean_bader_charge_e": 0.0, "mean_hirshfeld_moment_muB": -0.06}}}, "net_bader_charge_e_per_nm2": {"lower Rh": -4.2, "Mo": 8.4, "upper Rh": -4.2}}, "notes": ["r²SCAN found moments of up to 0.4 μB in the stack, 0.4 μB in the lower half and 0.4 μB in the upper half, counting the slab's far faces. The other methods' single points lost them, so those moments may be an artefact of r²SCAN."], "structure": {"about": "The relaxed slab. Its first 12 atoms and its next 12 are perfect crystal, which the lower and the upper lead continue.", "cell_A": [[5.3249, 0.0, 0.0], [1.3708, 6.894, 0.0], [0.0, 0.0, 49.0]], "atoms_A": [["Rh", 5.33, 3.057, 8.708], ["Rh", 4.012, 5.355, 8.708], ["Rh", 1.324, 0.759, 8.708], ["Rh", 2.668, 3.057, 8.708], ["Rh", 1.35, 5.355, 8.708], ["Rh", 3.986, 0.759, 8.708], ["Rh", 4.001, 3.821, 6.5], ["Rh", 2.683, 6.119, 6.5], ["Rh", 5.319, 1.523, 6.5], ["Rh", 1.338, 3.821, 6.5], ["Rh", 5.345, 6.119, 6.5], ["Rh", 2.656, 1.523, 6.5], ["Rh", 2.044, 1.195, 39.578], ["Rh", 4.733, 5.791, 39.578], ["Rh", 0.726, 3.493, 39.578], ["Rh", 4.707, 1.195, 39.578], ["Rh", 2.071, 5.791, 39.578], ["Rh", 3.389, 3.493, 39.578], ["Rh", 0.714, 1.959, 41.786], ["Rh", 3.403, 6.555, 41.786], ["Rh", 4.721, 4.257, 41.786], ["Rh", 3.377, 1.959, 41.786], ["Rh", 6.066, 6.555, 41.786], ["Rh", 2.059, 4.257, 41.786], ["Rh", 3.974, 0.749, 15.345], ["Rh", 2.739, 3.084, 15.264], ["Rh", 1.293, 5.334, 15.254], ["Rh", 1.325, 0.76, 15.508], ["Rh", 5.38, 3.045, 15.415], ["Rh", 3.988, 5.388, 15.414], ["Rh", 2.657, 1.528, 13.115], ["Rh", 1.359, 3.82, 13.089], ["Rh", 5.329, 6.137, 13.091], ["Rh", 5.329, 1.531, 13.098], ["Rh", 4.033, 3.831, 13.082], ["Rh", 2.668, 6.135, 13.115], ["Rh", 1.333, 2.293, 10.891], ["Rh", 5.346, 4.594, 10.884], ["Rh", 2.646, -0.003, 10.893], ["Rh", 3.995, 2.294, 10.887], ["Rh", 2.683, 4.595, 10.887], ["Rh", 5.31, -0.002, 10.889], ["Mo", 4.628, 4.193, 17.599], ["Mo", 1.792, 5.609, 17.601], ["Mo", 2.772, 0.079, 17.622], ["Mo", 5.125, 1.431, 17.612], ["Mo", 2.14, 2.799, 17.599], ["Mo", 3.179, 4.885, 19.771], ["Mo", 5.588, 6.264, 19.78], ["Mo", 1.283, 0.756, 19.787], ["Mo", 3.674, 2.138, 19.78], ["Mo", 0.757, 3.517, 19.77], ["Mo", 1.711, 5.578, 21.953], ["Mo", 2.746, 0.061, 21.96], ["Mo", 5.143, 1.449, 21.958], ["Mo", 2.225, 2.824, 21.955], ["Mo", 4.63, 4.202, 21.959], ["Mo", 5.574, 6.272, 24.142], ["Mo", 1.282, 0.753, 24.139], ["Mo", 3.686, 2.133, 24.142], ["Mo", 0.766, 3.514, 24.144], ["Mo", 3.17, 4.888, 24.143], ["Mo", 2.743, 0.065, 26.325], ["Mo", 5.148, 1.443, 26.33], ["Mo", 2.229, 2.818, 26.325], ["Mo", 4.626, 4.206, 26.325], ["Mo", 1.708, 5.582, 26.331], ["Mo", 1.291, 0.748, 28.514], ["Mo", 3.7, 2.129, 28.504], ["Mo", 0.765, 3.512, 28.497], ["Mo", 3.157, 4.896, 28.505], ["Mo", 5.565, 6.273, 28.513], ["Mo", 5.231, 1.468, 30.682], ["Mo", 2.247, 2.838, 30.663], ["Mo", 4.599, 4.188, 30.673], ["Mo", 1.625, 5.55, 30.686], ["Mo", 2.748, 0.066, 30.685], ["Rh", 2.136, 5.817, 33.034], ["Rh", 3.389, 3.49, 32.943], ["Rh", 4.643, 1.171, 33.017], ["Rh", 4.78, 5.779, 32.878], ["Rh", 0.739, 3.491, 32.778], ["Rh", 2.015, 1.224, 32.858], ["Rh", 6.084, 6.556, 35.196], ["Rh", 2.06, 4.259, 35.174], ["Rh", 3.361, 1.977, 35.191], ["Rh", 3.435, 6.564, 35.203], ["Rh", 4.734, 4.263, 35.192], ["Rh", 0.698, 1.974, 35.165], ["Rh", 3.377, 0.435, 37.401], ["Rh", 6.062, 5.028, 37.396], ["Rh", 2.048, 2.73, 37.392], ["Rh", 0.714, 0.435, 37.398], ["Rh", 3.399, 5.029, 37.4], ["Rh", 4.712, 2.731, 37.397]]}, "run_times": ["r²SCAN relaxation of a bulk crystal, in our DFT code, 2 runs (1 atoms): 4 s each on 8 vCPUs (AMD EPYC).", "r²SCAN relaxation of the bulk crystals on their common plane lattice, in our DFT code (1 atoms): 291 s on 16 vCPUs (Intel Xeon).", "search for the stack's forms with the learned potentials PET-MAD-XS and PET-MAD, 2 runs (95 atoms): 315 to 362 s each on 16 vCPUs (AMD EPYC, Intel Xeon).", "r²SCAN relaxation of the stack, in our DFT code, 6 runs (94 to 95 atoms): 720 to 4,642 s each on 16 vCPUs (AMD EPYC, Intel Xeon).", "r²SCAN single point of a strained bulk crystal, in our DFT code (1 atoms): 103 s on 16 vCPUs (AMD EPYC 9755).", "r²SCAN single point, in our DFT code, in which at least one calculation stopped for want of memory: 895 s on 16 vCPUs (Intel Xeon).", "r²SCAN single point, in our DFT code (95 atoms): 128 s on one H100.", "r²SCAN relaxation of one of the parted halves, in our DFT code, 2 runs (30 to 65 atoms): 41 to 822 s each on 16 vCPUs (AMD EPYC 9R45, Intel Xeon).", "r²SCAN single point, in our DFT code, 2 runs (30 to 65 atoms): 1,171 to 1,820 s each on 16 vCPUs (AMD EPYC, Intel Xeon).", "PBEsol relaxation of a bulk crystal, in our DFT code (1 atoms): 9 s on 8 vCPUs (AMD EPYC).", "PBEsol single point, in our DFT code, 2 runs (30 to 65 atoms): 196 to 530 s each on 16 vCPUs (AMD EPYC).", "RPBE relaxation of a bulk crystal, in our DFT code (1 atoms): 6 s on 8 vCPUs (AMD EPYC).", "RPBE single point, in our DFT code, 2 runs (30 to 65 atoms): 256 to 552 s each on 16 vCPUs (Intel Xeon).", "PBEsol single point, in our DFT code (95 atoms): 24 s on one H100.", "RPBE single point, in our DFT code (95 atoms): 27 s on one H100.", "r²SCAN transmission in our DFT code (155 atoms): 69 s on one H100.", "PBEsol transmission in our DFT code (155 atoms): 69 s on one H100.", "LAK transmission in our DFT code (155 atoms): 84 s on one H100."]}